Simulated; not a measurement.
{"formula": "BiCdO2I", "space_group": "P2_1/m", "property": "Bader charges", "method": {"name": "r²SCAN+rVV10, with Bader's analysis of the density", "program": "our DFT code", "known_error": "In our tests on over 100 crystals, our DFT code's and VASP's mean charges of an element differed by 0.01 e in the median, and by about 0.3 e at most, in perchlorates, where our DFT code's match a calculation with all the electrons."}, "notes": ["A Bader charge is not an oxidation state: in a salt it's usually smaller, and in an alloy it also counts how the atoms share the space.", "Our own script averages the atoms' charges, and gives any maximum of the density on a bond between two like atoms of a non-metal or metalloid to those atoms.", "The values leave out spin–orbit coupling.", "The remaining notes are on the crystal's structure and ground state.", "Without spin–orbit coupling, a wide gap in r²SCAN+rVV10 of an oxide of Bi is typically within about 10% of the measured edge of absorption.", "With spin–orbit coupling a gap in r²SCAN+rVV10 is usually too narrow, so it needn't be nearer the real one than the gap without."], "values": {"mean_charges_e": {"Bi": 1.82, "Cd": 1.21, "O": -1.23, "I": -0.56}, "mean_basin_volumes_Å3": {"Bi": 21.1, "Cd": 16.9, "O": 14.1, "I": 43.1}}, "structure": {"cell": {"a": 6.829, "b": 4.211, "c": 7.692, "beta": 98.95}, "sites": [["Bi", "2e", 0.1666, 0.25, 0.3989], ["Cd", "2e", 0.1344, 0.25, 0.8962], ["O", "2e", -0.0095, 0.25, 0.1426], ["O", "2e", 0.9625, 0.25, 0.5976], ["I", "2e", 0.5173, 0.25, 0.7877]], "relaxed_in": "r²SCAN+rVV10", "starting_structure": "a calculated one from the Alexandria database"}, "ground_state": {"method": "r²SCAN+rVV10", "program": "our DFT code", "energy_above_hull_meV_per_atom": 20, "magnetic_order": "none"}, "notes_on_the_results": {"notes": ["The remaining notes are on the crystal's structure and ground state.", "The crystal lies 20 meV per atom above another structure of this formula, one from our own calculations in space group C2/m."]}, "run_times": {"this_property": ["Our DFT code, r²SCAN+rVV10 single point with Bader charges (10 atoms, 180 k-points): 11 s on 16 vCPUs (Intel Xeon)."]}}